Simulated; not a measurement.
{"formula": "Y3Sn4", "space_group": "Cmcm", "property": "orbital make-up of the electronic states", "method": {"name": "r²SCAN, with Löwdin's projections of the states", "program": "our DFT code", "known_error": "In our tests on 61 crystals, our DFT code and VASP agreed within 0.05 eV on a centre and 1 point on a share nine times in ten, but another choice of orbitals often changes a share by 10 to 60% of itself, and typically moves a centre by 0.1 eV, or by 0.3 for an early metal's d and 0.7 for a metal's p."}, "notes": ["Our DFT code projects the states on free atoms' orbitals, made orthogonal by Löwdin's method, and our own script averages over energy, so counts and shares are approximate.", "A shell's centre is the mean energy of the middle 80% of its filled states, over all its element's atoms, and its marks are the means around their 10% and 90% points. Its count includes its share of the bonds, so a formally empty shell has one too.", "Energies are from the Fermi level, and states are counted down to −17 eV. A shell may have gaps between its marks, so its centre is a mean and needn't be a level. Weight in a distant band can pull a mark far out, and the centre too.", "Densities of states are of both spins, and are converged to about 5%, except beside narrow peaks and in dips. Those at the Fermi level are averaged over about 0.1 eV, so beside a steep edge they take in its tail.", "The rest of the states lies in shells that aren't named, such as most elements' outer s, or in no orbital, as between the atoms. Most metals' empty p shells aren't projected on, so their neighbours' counts and shares take in part of that weight.", "The d shell of Y is wide enough to take in part of the neighbours' states, so its weight in the filled states and at the Fermi level can be too high.", "These states are calculated without spin–orbit coupling, which would split Sn 5p."], "values": {"filled_shells": {"Y 4d": {"electrons_per_atom": 2.1, "centre_eV": -1.94, "lower_mark_eV": -6.6, "upper_mark_eV": -0.4}, "Sn 5s": {"electrons_per_atom": 1.4, "centre_eV": -7.38, "lower_mark_eV": -9.4, "upper_mark_eV": -3.2}, "Sn 5p": {"electrons_per_atom": 2.9, "centre_eV": -2.46, "lower_mark_eV": -6.1, "upper_mark_eV": -0.8}}, "states_at_the_fermi_level_per_eV_per_atom": 0.32, "mean_states_per_eV_per_atom_in_ranges_from_the_fermi_level": {"−1.5 to 0 eV": 0.68, "−0.3 to 0 eV": 0.36, "0 to 0.3 eV": 0.32, "0 to 1.5 eV": 0.42}, "shares_at_the_fermi_level_percent": {"Y 4d": 63, "Sn 5p": 29, "Sn 5s": 3, "the rest": 4}, "states_at_the_fermi_level_per_eV_per_atom_of_its_element": {"Y 4d": 0.47, "Sn 5s": 0.019, "Sn 5p": 0.16}}, "structure": {"cell": {"a": 4.33, "b": 11.439, "c": 15.507}, "sites": [["Y", "4c", 0, 0.0629, 0.25], ["Y", "8f", 0, 0.3369, 0.0973], ["Sn", "4a", 0, 0, 0], ["Sn", "4c", 0, 0.7963, 0.25], ["Sn", "8f", 0, 0.3725, 0.6081]], "relaxed_in": "r²SCAN", "starting_structure": "a calculated one, made by putting other elements into a structure from the Materials Project or the Crystallography Open Database and relaxing it with the learned potential PET-OMat"}, "ground_state": {"method": "r²SCAN", "program": "our DFT code", "energy_above_hull_meV_per_atom": 13, "magnetic_order": "none"}, "notes_on_the_results": {"notes": ["Within 1.5 eV of the Fermi level the density of states, per eV and atom and averaged over about 0.1 eV, is highest (1.02) at −1.40 eV. It stays above half of that from −2.08 to −0.43 eV, which reaches beyond those 1.5 eV. Within 1.5 eV of the Fermi level it is lowest (0.28) at +0.40 eV."]}, "run_times": {"this_property": ["Our DFT code, r²SCAN single point with density of states (14 atoms, 243 k-points, 1,280-point k-mesh for the density of states): 58 s on 16 vCPUs (AMD EPYC)."]}}